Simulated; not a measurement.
{"formula": "Mg3ZrAg2", "space_group": "P4/mmm", "property": "orbital make-up of the electronic states", "method": {"name": "r²SCAN, with Löwdin's projections of the states", "program": "our DFT code", "known_error": "In our tests on 61 crystals, our DFT code and VASP agreed within 0.05 eV on a centre and 1 point on a share nine times in ten, but another choice of orbitals often changes a share by 10 to 60% of itself, and typically moves a centre by 0.1 eV, or by 0.3 for an early metal's d and 0.7 for a metal's p."}, "notes": ["Our DFT code projects the states on free atoms' orbitals, made orthogonal by Löwdin's method, and our own script averages over energy, so counts and shares are approximate.", "A shell's centre is the mean energy of the middle 80% of its filled states, over all its element's atoms, and its marks are the means around their 10% and 90% points. Its count includes its share of the bonds, so a formally empty shell has one too.", "Energies are from the Fermi level, and states are counted down to −12 eV, or −17 for Zr 4d. A shell may have gaps between its marks, so its centre is a mean and needn't be a level. Weight in a distant band can pull a mark far out, and the centre too.", "Densities of states are of both spins, and are converged to about 5%, except beside narrow peaks and in dips. Those at the Fermi level are averaged over about 0.1 eV, so beside a steep edge they take in its tail.", "The remaining notes are on the crystal's structure and ground state.", "r²SCAN can give a metal moments that are too large, or that the real one lacks, and can choose the wrong order."], "caution": "Some of these results are doubtful; see the notes after them.", "values": {"filled_shells": {"Zr 4d": {"electrons_per_atom": 3.5, "centre_eV": -1.23, "lower_mark_eV": -2.7, "upper_mark_eV": -0.3}, "Ag 4d": {"electrons_per_atom": 9.9, "centre_eV": -5.35, "lower_mark_eV": -6.0, "upper_mark_eV": -4.6}}, "states_at_the_fermi_level_per_eV_per_atom": 0.43, "mean_states_per_eV_per_atom_in_ranges_from_the_fermi_level": {"−1.5 to 0 eV": 0.53, "−0.3 to 0 eV": 0.42, "0 to 0.3 eV": 0.44, "0 to 1.5 eV": 0.39}, "shares_at_the_fermi_level_percent": {"Zr 4d": 44, "Ag 4d": 2, "the rest": 53}, "states_at_the_fermi_level_per_eV_per_atom_of_its_element": {"Zr 4d": 1.14, "Ag 4d": 0.027}}, "structure": {"cell": {"a": 3.195, "c": 11.488}, "sites": [["Mg", "1a", 0, 0, 0], ["Mg", "2g", 0, 0, 0.3037], ["Zr", "1d", 0.5, 0.5, 0.5], ["Ag", "2h", 0.5, 0.5, 0.1529]], "relaxed_in": "r²SCAN", "starting_structure": "a calculated one from the Alexandria database"}, "ground_state": {"method": "r²SCAN", "program": "our DFT code", "energy_above_hull_meV_per_atom": 35, "magnetic_order": "antiferromagnetic", "kind_of_order_is_decided_in_this_method": false}, "notes_on_the_results": {"notes": ["Within 1.5 eV of the Fermi level the density of states, per eV and atom and averaged over about 0.1 eV, is highest (0.67) at −0.60 eV. It stays above half of that from −2.53 to +1.03 eV, which reaches beyond those 1.5 eV. Within 1.5 eV of the Fermi level it is lowest (0.29) at +1.15 eV.", "The rest of the states lies in shells that aren't named, such as most elements' outer s, or in no orbital, as between the atoms. At the Fermi level it is so large that the named shells are a poor description. Most metals' empty p shells aren't projected on, so their neighbours' counts and shares take in part of that weight.", "The remaining notes are on the crystal's structure and ground state.", "The magnetic order is undecided, since the lowest states are too close to rank with confidence.", "In its magnetic order, a distortion strains the crystal by up to 0.5% and shifts atoms by up to 0.03 Å, which is averaged out in the structure that is given."]}, "run_times": {"this_property": ["Our DFT code, r²SCAN single point with density of states (24 atoms, 99 k-points, 720-point k-mesh for the density of states, spin-polarised): 2.7 min on 16 vCPUs (AMD EPYC)."]}}